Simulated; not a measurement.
{"formula": "KTl2MoCl6", "space_group": "R-3m", "property": "relaxed structure and formation energy", "method": {"name": "r²SCAN+U+rVV10 (U = 2.7 eV on Mo)", "program": "our DFT code", "known_error": "On oxides and halides with a U in our tests, it missed measured formation enthalpies by 0.03 eV per atom and volumes by 2% on average. Its competing phases and elements may have used any of our builds. Put on one zero, their energies agreed within 0.13 meV per atom in nine of ten, but about one magnetic run in fifty ended in another state."}, "notes": ["A learned potential took the relaxation's first steps, and DFT finished it. No distortion of lower symmetry was looked for, except any that an order of spins or orbitals brings, so the crystal may be unstable against one.", "The values with spin–orbit coupling rest on a further run, with no atom moved and the spins started along c. All the others leave it out. In our tests on six compounds, our DFT code and VASP differed by 0.01 eV per atom on average in the coupling's effect on the formation energy.", "The hull is built from a list of measured and predicted phases of these elements, in the same method. Most of those were relaxed by a learned potential and then loosely by DFT, which in a few left the potential's cell as it was.", "The energies of the metals with a U, and of O₂, F₂ and Cl₂, each have a shift that is fitted to measured formation enthalpies.", "A label such as Tl1 counts that element's sites, in the structure's order.", "The formation energy is relative to bcc K, hcp Tl, Mo's fitted energy and Cl₂'s fitted energy.", "Our list of phases has no other structure of this formula, so none was compared.", "Its gap is called direct or indirect in the zone of the magnetic cell, which is twice as large as the crystal's primitive cell and folds its bands.", "r²SCAN+U+rVV10 can choose the wrong magnetic order, or give one to a crystal that really has none."], "caution": "Some of these results are doubtful; see the notes after them.", "values": {"formation_energy_eV_per_atom": -1.44, "energy_above_hull_meV_per_atom": 24, "band_gap_eV": 3.71, "gap_is_direct": true, "least_direct_gap_eV": 3.71, "density_g_per_cm3": 3.91, "volume_Å3_per_atom": 32.09, "magnetic_order": "antiferromagnetic", "kind_of_order_is_decided_in_this_method": true, "net_moment_μB_per_formula_unit": 0.0, "formation_energy_with_spin_orbit_eV_per_atom": -1.402, "band_gap_with_spin_orbit_eV": 3.62, "dimensions_of_bonding": 3, "is_polar": false, "nearest_neighbours_Å": {"Mo–Cl": 2.46, "K–Cl": 3.05, "Tl–Cl": 3.12}, "neighbours": {"K": "6 Cl (3 at 3.05 and 3 at 3.08 Å)", "Tl1 and Tl2": "9 Cl (3 at 3.12 to 3.13 and 6 at 3.57 Å)", "Mo1 and Mo2": "6 Cl at 2.46 to 2.47 Å [MoCl₆ octahedron]", "Cl1 and Cl2": "1 Mo at 2.46 to 2.47 Å, 1 K at 3.05 to 3.08 Å and 3 Tl (1 at 3.12 to 3.13 and 2 at 3.57 Å)"}, "shortest_distances_of_other_pairs_Å": {"K–Mo": 3.75}, "lowest_mixture_of_other_formulas": [{"formula": "Tl3Mo2Cl9", "space_group": "R3m", "share_of_atoms": 0.467, "formation_energy_eV_per_atom": -1.269, "structure_is_from": "our own calculations"}, {"formula": "K3MoCl6", "space_group": "P2_1/c", "share_of_atoms": 0.333, "formation_energy_eV_per_atom": -1.921, "structure_is_from": "the Materials Project"}, {"formula": "TlCl", "space_group": "Pm-3m", "share_of_atoms": 0.2, "formation_energy_eV_per_atom": -1.158, "structure_is_from": "the Materials Project"}], "energy_above_that_mixture_meV_per_atom": 24}, "structure": {"cell": {"a": 7.077, "c": 44.393}, "sites": [["K", "6c", 0, 0, 0.0846], ["Tl", "6c", 0, 0, 0.1875], ["Tl", "6c", 0, 0, 0.354], ["Mo", "3a", 0, 0, 0], ["Mo", "3b", 0, 0, 0.5], ["Cl", "18h", 0.1641, 0.8359, 0.5319], ["Cl", "18h", 0.1648, 0.8352, 0.9679]], "relaxed_in": "r²SCAN+U+rVV10 (U = 2.7 eV on Mo)", "before_relaxation": {"source": "a calculated one from the Alexandria database", "space_group": "R-3m", "cell": {"a": 7.274, "c": 45.082}, "sites": [["K", "6c", 0, 0, 0.0854], ["Tl", "6c", 0, 0, 0.1859], ["Tl", "6c", 0, 0, 0.3521], ["Mo", "3a", 0, 0, 0], ["Mo", "3b", 0, 0, 0.5], ["Cl", "18h", 0.1601, 0.8399, 0.5313], ["Cl", "18h", 0.1597, 0.8403, 0.9684]]}}, "notes_on_the_results": {"notes": ["Through its 9 Cl, each Tl shares faces with 3 Tl and 3 Mo, and corners with 6 Tl. Through its 6 Cl, each Mo shares faces with 6 Tl. That count leaves out K.", "Occupations of the d shells' natural orbitals, out of 1 for each spin, with U = 2.7 eV on Mo: Mo1, majority 0.99 × 3, 0.35 × 2 and minority 0.29 × 2, 0.10 × 2, 0.09; Mo2, majority 0.99 × 2, 0.98, 0.35 × 2 and minority 0.29, 0.28, 0.10 × 2, 0.09.", "The gap in r²SCAN+U+rVV10 may be too narrow, but a U on Mo or W can also open a gap in a crystal that is really a metal."]}, "run_times": {"relaxation_and_ground_state": ["The learned potential PET-MAD, first guess at the structure, which DFT may not use (20 atoms): 10 s on 4 vCPUs (AMD EPYC).", "Our DFT code, r²SCAN+U+rVV10 single point, 3 runs (20 atoms, 16 k-points, spin-polarised): from 26 s to 32 s (light settings) on 4 vCPUs (Intel Xeon), summing to 85 s.", "Our DFT code, r²SCAN+U+rVV10 single point, 7 runs (spin-polarised, light settings): from 14 s (40 atoms, 16 k-points) to 79 s (80 atoms, 8 k-points) on 16 vCPUs (Intel Xeon), summing to 3.7 min.", "Our DFT code, r²SCAN+U+rVV10 relaxation, 5 runs (spin-polarised): from 16 s (20 atoms, 16 k-points, 5 steps) to 89 s (40 atoms, 50 k-points, 2 steps) on 16 vCPUs (Intel Xeon), summing to 3.0 min.", "Our DFT code, r²SCAN+U+rVV10 single point (20 atoms, 16 k-points, light settings): 86 s on 4 vCPUs (Intel Xeon).", "Our DFT code, r²SCAN+U+rVV10 single point with band energies, 3 runs (40 atoms, spin-polarised): from 29 s (9 k-points, bands at 12 k-points) to 3.2 min (50 k-points, bands at 55 k-points) on 16 vCPUs (Intel Xeon), summing to 6.5 min.", "Our DFT code, r²SCAN+U+rVV10+SOC single point with band energies (40 atoms, 9 k-points, bands at 12 k-points): 51 s on 16 vCPUs (AMD EPYC).", "Together these used 3.9 vCPU-hours."]}}